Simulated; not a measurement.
{"formula": "Cs3Ag2BiBr8", "space_group": "P-3m1", "property": "relaxed structure and formation energy", "method": {"name": "r²SCAN+rVV10", "program": "dft"}, "notes": ["A learned potential took the relaxation's first steps, and DFT finished it. No distortion of lower symmetry was looked for, except any that an order of spins or orbitals brings, so the crystal may be unstable against one.", "The values with spin–orbit coupling rest on a further run, with no atom moved. All the others leave it out. In our tests on four compounds of Pb, formation energies lay 0.12 eV per atom below measured enthalpies on average without the coupling, and 0.03 below with it.", "The hull is built from a list of measured and predicted phases of these elements, in the same method. Most of those were relaxed by a learned potential and then loosely by DFT, which in a few left the potential's cell as it was.", "In our tests the cohesive energies of 22 transition metals missed by 0.4 eV per atom on average, and a compound carries its elements' errors in proportion.", "Without spin–orbit coupling, which lowers free atoms of Tl, Pb, Bi and Po, the cohesive energy is too high.", "A label such as Cs1 counts that element's sites, in the structure's order.", "The formation energy is relative to bcc Cs, fcc Ag, rhombohedral Bi and solid Br₂.", "Our list of phases has no other structure of this formula, so none was compared.", "r²SCAN+rVV10 puts Cu's and Ag's filled d levels too high, so such a compound's gap is typically 1 to 2 eV too narrow, and can close.", "With spin–orbit coupling a gap in r²SCAN+rVV10 is usually too narrow, so it needn't be nearer the real one than the gap without."], "structure": {"cell": {"a": 7.694, "c": 10.439}, "sites": [["Cs", "1a", 0, 0, 0], ["Cs", "2d", "1/3", "2/3", 0.3833], ["Ag", "2d", "1/3", "2/3", 0.8229], ["Bi", "1b", 0, 0, 0.5], ["Br", "2d", "1/3", "2/3", 0.0616], ["Br", "6i", 0.1672, 0.8328, 0.6692]], "relaxed_in": "r²SCAN+rVV10", "before_relaxation": {"source": "a calculated one from the Alexandria database", "space_group": "P-3m1", "cell": {"a": 8.013, "c": 10.581}, "sites": [["Cs", "1a", 0, 0, 0], ["Cs", "2d", "1/3", "2/3", 0.3712], ["Ag", "2d", "1/3", "2/3", 0.8081], ["Bi", "1b", 0, 0, 0.5], ["Br", "2d", "1/3", "2/3", 0.0464], ["Br", "6i", 0.1659, 0.8341, 0.6636]]}}, "values": {"formation_energy_eV_per_atom": -1.209, "energy_above_hull_meV_per_atom": 81, "cohesive_energy_eV_per_atom": 2.86, "band_gap_eV": 2.33, "gap_is_direct": false, "least_direct_gap_eV": 2.43, "density_g_per_cm3": 4.54, "volume_Å3_per_atom": 38.22, "magnetic_order": "none", "formation_energy_with_spin_orbit_eV_per_atom": -1.182, "band_gap_with_spin_orbit_eV": 1.68, "least_direct_gap_with_spin_orbit_eV": 1.93, "dimensions_of_bonding": 3, "is_polar": false, "nearest_neighbours_Å": {"Ag–Br": 2.49, "Bi–Br": 2.84, "Cs–Br": 3.36}, "neighbours": {"Cs1": "12 Br (6 at 4.11 and 6 at 4.49 Å) [CsBr₁₂ icosahedron]", "Cs2": "10 Br (1 at 3.36, 3 at 3.72 and 6 at 3.89 Å)", "Ag": "4 Br (1 at 2.49 and 3 at 2.73 Å) [AgBr₄, with angles of 89 and 126°]", "Bi": "6 Br at 2.84 Å [BiBr₆ octahedron, angles 85 to 95°]", "Br1": "1 Ag at 2.49 Å and 4 Cs (1 at 3.36 and 3 at 4.49 Å)", "Br2": "1 Ag at 2.73 Å, 1 Bi at 2.84 Å (Ag–Br–Bi 178°) and 4 Cs (1 at 3.72, 2 at 3.89 and 1 at 4.11 Å)"}, "lowest_mixture_of_other_formulas": [{"formula": "Cs3BiBr6", "space_group": "P4_2/m", "share_of_atoms": 0.714, "formation_energy_eV_per_atom": -1.632, "structure_is_from": "OQMD"}, {"formula": "AgBr", "space_group": "Fm-3m", "share_of_atoms": 0.286, "formation_energy_eV_per_atom": -0.436, "structure_is_from": "the Materials Project"}], "energy_above_that_mixture_meV_per_atom": 81}, "notes_on_the_results": {"notes": ["Through its 4 Br, Ag shares corners with 3 Bi. Through its 6 Br, Bi shares corners with 6 Ag. That count leaves out Cs.", "No moments survive from a start with parallel spins.", "The band gap is indirect, from K to A. The least direct gap lies at M."], "on_the_method": {"known_error": "On compounds with a large volume per atom in our tests, it missed measured formation enthalpies by 0.06 eV per atom and volumes by 1.7% on average. Its competing phases and elements may have used any of our builds. Put on one zero, their energies agreed within 0.13 meV per atom in nine of ten, but about one magnetic run in fifty ended in another state."}}, "run_times": {"relaxation_and_ground_state": ["The learned potential PET-MAD, first guess at the structure, which DFT may not use (14 atoms): 15 s on 4 vCPUs (Intel Xeon).", "r²SCAN+rVV10 single point, 2 runs (14 atoms, 18 k-points): 14 s and 21 s (spin-polarised) on 4 vCPUs (Intel Xeon).", "r²SCAN+rVV10 relaxation (14 atoms, 18 k-points, 6 steps): 32 s on 4 vCPUs (Intel Xeon).", "r²SCAN+rVV10 relaxation (14 atoms, 100 k-points, 2 steps): 21 s on 16 vCPUs (Intel Xeon).", "r²SCAN+rVV10 single point with band energies (14 atoms, 18 k-points, bands at 25 k-points): 18 s on 16 vCPUs (Intel Xeon).", "r²SCAN+rVV10 single point with band energies (14 atoms, 18 k-points, bands at 16 k-points): 27 s on 4 vCPUs (Intel Xeon).", "r²SCAN+rVV10+SOC single point with band energies, 2 runs (14 atoms, 18 k-points): 14 s (bands at 8 k-points) and 18 s (with a search for the band edges over many further k-points) on 16 vCPUs (Intel Xeon).", "Together these used 26 vCPU-minutes."]}}